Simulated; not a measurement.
{"fragment": "C2H2", "formula": "C2H2", "covered_by": "I*, 4 in the cell, or 4.0 a nm²", "face": "Rh(111)", "about": "Part of a network of reactions for the thermal atomic layer deposition of Rh on itself. The slab was cut from the crystal at rev-vdW-DF2's lattice (a = 3.811 Å), and is 6.6 Å thick, with its lowest 50% of atoms held. In rev-vdW-DF2's tests of this slab with Cl, CO and an adatom, a finer k-mesh than the energies' moved an energy of adsorption by up to 0.01 eV (0.6%), a wider cell (where the site was the same) by 0.04 eV (2.1%), and more held layers by 0.06 eV (3.0%), where the percentages are of those energies' mean size. The clean slab has no moment in rev-vdW-DF2, but r²SCAN+rVV10 has a magnetic state that is 3 meV an atom lower, which isn't used.", "method": "Plane-wave PAW DFT in our DFT code. rev-vdW-DF2 made the structures and vibrations, from starts that learned potentials proposed, and r²SCAN+rVV10, optB88-vdW and RPBE are single points on those structures. optB88-vdW is close kin to rev-vdW-DF2, so their agreement shows little. RPBE has no dispersion, so it binds large fragments too weakly, to the slab and to each other. A star marks what is adsorbed. Energies are electronic, with no zero-point energy unless they say so. PET-MAD ran with D3 dispersion. The slab is Rh64, with its lowest 32 atoms held, in a cell of 1.01 nm² by 22.5 Å, with a dipole correction. Its k-mesh is 2×2 shifted for structures and 3×3 shifted for energies, which are extrapolated from a Gaussian smearing of 0.2 eV. Each energy had a search for lower electronic states. rev-vdW-DF2's also tested for a magnet, and the other methods have spin only where it found one. In a bond or a structure the slab's atoms are marked (s) and the layer's (l), and z is from the slab's highest atom under the layer alone. Atoms count as bonded within 1.22 times the sum of their covalent radii plus 0.1 Å, and hollows of different stacking aren't told apart. Wavenumbers are with the slab held still, so by the reduced mass the stretch of a bond to one of its atoms is too low, by up to about half where that atom is much the lighter. The layer is held still too, so the stretch of a heavy atom's bond to one of its light atoms can be several times too low. The layer's copies are spectators, and whatever the equation names is added to them. Every structure has that same count, which stay whole on the slab but are arranged anew, and its energy is taken against the layer alone, as its own search arranged it, which needn't be the lowest way. What is added can squeeze the spectators into the rest of a small cell, which can cost more than on a wide face at this coverage. Only a metal atom that is added, bare or in a complex, may bond to spectators, and not if one of its ligands is their like. Any other bond to one counts as another species, and so as another step. Whether such a layer would form, or last at a process's temperature, isn't tested here.", "the_layer_alone_in_rev-vdW-DF2": {"copies_by_their_bonds": {"I to 3 Rh": 4}}, "known_errors": ["Against 9 binding energies of H, O and small molecules on Ru, Rh and Ir, derived from measurements, the mean absolute error was 0.33 eV (29% of the mean size) in rev-vdW-DF2, 0.49 (43%) in r²SCAN+rVV10, 0.33 (29%) in optB88-vdW and 0.29 (25%) in RPBE. In rev-vdW-DF2, all of them were too strong. RPBE's error is mostly that of NH₃ and two alkanes, which it binds too weakly or not at all. In rev-vdW-DF2, 7 differences between them of over 0.2 eV (0.61 on average) were 25% off, and 100% had the right sign. So rev-vdW-DF2 missed our pass mark (0.2 eV and 25%, with differences under 50% off and 85% right in sign). Trends between faces are barely tested. No measured case had a halogen, a precursor or a large ligand, or was on Mo or a compound.", "That check is of clean faces. Among spectators only two values were checked, water's binding among O on Ru and CO's barrier to burning among O on Rh (with 0.44 of a layer, against the measured 0.5), and the mean absolute error was 0.18 eV (20% of the mean size) in rev-vdW-DF2, 0.33 (37%) in r²SCAN+rVV10, 0.18 (21%) in optB88-vdW and 0.27 (30%) in RPBE. These are too few for a pass.", "A lower arrangement may exist. A fragment that is no step's reactant has seldom had such a start.", "Of 161 random states and tops on covered faces, a search twice as long from another seed found one lower by over 0.1 eV for 29 (18%), by 1.12 eV at most, and only a higher one for 25. It found one for 1 of the 2 that had none.", "In 14 random cases with no spin in the narrower cells, VASP's r²SCAN+rVV10 gave the saddles' heights over their two ends within 0.008 eV of this program's on average (1.0% of their mean size), and 0.04 eV at worst."], "search": "The learned potential PET-MAD relaxed 56 starts, and then 32 changes to the lowest. Some were set aside, as it bonded to a spectator (1 start). Another learned potential relaxed the lowest again. DFT relaxed 5 of the proposed structures.", "reaction": "C2H2(g) → C2H2*", "its_energy_eV": {"covered": {"rev-vdW-DF2": -2.24, "r²SCAN+rVV10": -2.47, "optB88-vdW": -2.14, "RPBE": -1.36, "range": "1.11 eV, 54% of their mean size (0.33 eV without RPBE)", "signs": "agree"}, "clean": {"rev-vdW-DF2": -2.86, "r²SCAN+rVV10": -3.15, "optB88-vdW": -2.71, "RPBE": -2.1}}, "rise_from_the_clean_face_eV": {"rev-vdW-DF2": 0.62, "r²SCAN+rVV10": 0.68, "optB88-vdW": 0.58, "RPBE": 0.74, "range": "0.16 eV, 24% of their mean size (0.10 eV without RPBE)", "signs": "agree"}, "in_rev-vdW-DF2": {"bonded": "C to 2 Rh (×2)", "bonded_on_the_clean_face": "C to 2 Rh (×2)", "bonds_to_the_slab_Å": {"C1–Rh(s)": [1.99, 2.18], "C3–Rh(s)": [2.0, 2.15]}, "own_bonds_Å": {"C1–H2": 1.1, "C1–C3": 1.39, "C3–H4": 1.1}, "bader_charge_e": -0.29, "bader_charges_e": {"C1": -0.21, "H2": 0.07, "C3": -0.21, "H4": 0.06}, "work_function_eV": {"the_layer_alone": 4.45, "with_it": 4.46}, "wavenumbers_cm-1": "207 265 304 514 569 707 809 922 1084 1249 2996 3017", "to_the_nearest_spectators_Å": ["H4–I(l) 3.39", "C3–I(l) 3.74", "C3–I(l) 4.11"], "structure_Å": "C1 0.00 0.00 1.66; H2 0.57 -0.44 2.49; C3 -0.67 1.21 1.66; H4 -0.74 1.91 2.51; Rh(s) -0.50 -1.02 0.03; Rh(s) 0.84 1.32 0.13; Rh(s) -1.84 1.35 0.05; I(l) -0.47 5.27 2.16; I(l) 2.79 2.46 2.31; I(l) -4.50 -0.18 2.18"}, "run_times": ["a search for a fragment's layers with the learned potential PET-MAD (74 atoms): 710 s on 16 vCPUs (AMD EPYC).", "anneals by molecular dynamics, and relaxations with a learned potential, and not DFT (68 atoms): 116 s on one shared H100.", "relaxations with a learned potential, and not DFT, 2 runs (68 to 72 atoms): 1 to 2 s each on one shared H100.", "rev-vdW-DF2 relaxation of a slab in our DFT code, 9 runs (68 to 72 atoms): 39 to 177 s each on 16 vCPUs (AMD EPYC, Intel Xeon).", "rev-vdW-DF2 single point on a slab in our DFT code, with a search for lower electronic states, 3 runs (68 to 72 atoms): 21 to 654 s each on 16 vCPUs (AMD EPYC, Intel Xeon).", "a search for a fragment's poses with the learned potential PET-MAD (68 atoms): 91 s on 16 vCPUs (AMD EPYC).", "a search for a fragment's poses among spectators with the learned potential PET-MAD (72 atoms): 163 s on 16 vCPUs (Intel Xeon).", "r²SCAN+rVV10 single point on a slab in our DFT code, with a search for lower electronic states, 2 runs (68 to 72 atoms): 128 to 405 s each on 16 vCPUs (AMD EPYC, Intel Xeon).", "optB88-vdW single point on a slab in our DFT code, with a search for lower electronic states, 2 runs (68 to 72 atoms): 70 to 194 s each on 16 vCPUs (AMD EPYC, Intel Xeon).", "RPBE single point on a slab in our DFT code, with a search for lower electronic states, 2 runs (68 to 72 atoms): 33 to 193 s each on 16 vCPUs (AMD EPYC, Intel Xeon).", "rev-vdW-DF2 force constants of an adsorbate by finite differences in our DFT code (72 atoms): 575 s on 16 vCPUs (Intel Xeon)."]}